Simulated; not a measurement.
{"formula": "Ba4LaRu3O12", "space_group": "C2/m", "property": "electric field gradients and quadrupole couplings", "method": {"name": "r²SCAN", "program": "dft", "known_error": "In our tests on 74 crystals, none a known magnet or with a U, 83 quadrupole couplings lay typically 10% from the measured ones, but small ones can be far off, and in four salts with nearly degenerate d orbitals Fe's Mössbauer splittings were mostly 1.6 to 3 times too large."}, "notes": ["The gradients are for atoms at rest. Vzz is the tensor's principal value of largest size. A coupling is the size of eQVzz/h, for the isotope's tabulated quadrupole moment Q (Stone, IAEA, INDC(NDS)-0833, 2021). A site's number counts its element's sites in the structure's order.", "The remaining notes are on the crystal's structure and ground state.", "r²SCAN can choose the wrong magnetic order, or give one to a crystal that really has none."], "caution": "Some of these results are doubtful; see the notes after them.", "values": {"sites": {"Ba1": {"Vzz_1e21_V_per_m2": 6.34, "asymmetry": 1.0, "isotope": "137Ba", "quadrupole_coupling_size_MHz": 36.2, "highest_NQR_line_MHz": 20.9}, "Ba2": {"Vzz_1e21_V_per_m2": -1.88, "asymmetry": 0.94, "isotope": "137Ba", "quadrupole_coupling_size_MHz": 10.7, "highest_NQR_line_MHz": 6.1}, "La": {"Vzz_1e21_V_per_m2": -7.66, "asymmetry": 0.29, "Vzz_axis": "at 48° to its shortest bond (to O)", "isotope": "139La", "quadrupole_coupling_size_MHz": 38.1, "highest_NQR_line_MHz": 8.1}, "Ru1": {"Vzz_1e21_V_per_m2": -14.8, "asymmetry": 0.51, "isotope": "101Ru", "quadrupole_coupling_size_MHz": 165, "highest_NQR_line_MHz": 47.3}, "Ru2": {"Vzz_1e21_V_per_m2": -7.88, "asymmetry": 0.06, "isotope": "101Ru", "quadrupole_coupling_size_MHz": 87.6, "highest_NQR_line_MHz": 26.3}, "O1": {"Vzz_1e21_V_per_m2": 5.59, "asymmetry": 0.59, "isotope": "17O", "quadrupole_coupling_size_MHz": 3.46, "highest_NQR_line_MHz": 0.98}, "O2": {"Vzz_1e21_V_per_m2": -4.19, "asymmetry": 0.2, "isotope": "17O", "quadrupole_coupling_size_MHz": 2.59, "highest_NQR_line_MHz": 0.771}, "O3": {"Vzz_1e21_V_per_m2": 5.57, "asymmetry": 0.4, "isotope": "17O", "quadrupole_coupling_size_MHz": 3.45, "highest_NQR_line_MHz": 1.01}, "O4": {"Vzz_1e21_V_per_m2": -6.06, "asymmetry": 0.13, "isotope": "17O", "quadrupole_coupling_size_MHz": 3.75, "highest_NQR_line_MHz": 1.12}}}, "structure": {"cell": {"a": 10.269, "b": 5.965, "c": 10.655, "beta": 111.03}, "sites": [["Ba", "4i", 0.1314, 0, 0.3952], ["Ba", "4i", 0.2716, 0, 0.837], ["La", "2a", 0, 0, 0], ["Ru", "2d", 0, 0.5, 0.5], ["Ru", "4i", 0.4276, 0, 0.2462], ["O", "4i", 0.2438, 0, 0.1132], ["O", "4i", 0.3773, 0, 0.6069], ["O", "8j", 0.0113, 0.2668, 0.8435], ["O", "8j", 0.1183, 0.2689, 0.6342]], "relaxed_in": "r²SCAN", "starting_structure": "a calculated one from the Materials Project"}, "ground_state": {"method": "r²SCAN", "program": "dft", "energy_above_hull_meV_per_atom": 3, "magnetic_order": "antiferromagnetic"}, "notes_on_the_results": {"notes": ["The gradients are those of the magnetic state, whose order, uneven filling of the orbitals or slight distortion can give a site a gradient or an asymmetry that the structure's symmetry forbids. Where it makes a site's atoms differ, the largest is given. Vzz runs from −1.88 to +1.80 at Ba2, from −7.88 to −5.93 at Ru2, from +5.30 to +5.59 at O1 and from −4.19 to −3.87 at O2. An NQR line leaves out the hyperfine field of that order, which would split it.", "Where the asymmetry is near 1, Vzz's sign and axis say little.", "The remaining notes are on the crystal's structure and ground state.", "In its magnetic order, a distortion shifts atoms by up to 0.02 Å, which is averaged out in the structure that is given.", "Without a U, the gap in r²SCAN of a compound with moments on an open d shell can be several times too narrow.", "The ground state leaves out spin–orbit coupling, which is strong on Ru, and can change or remove the moments, and with them the order and any gap."]}, "run_times": {"this_property": ["r²SCAN single point with electric field gradients (40 atoms, 80 k-points, spin-polarised): 2.4 min on 16 vCPUs (AMD EPYC)."]}}